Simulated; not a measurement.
{"formula": "Eu3BiV4O16", "space_group": "C222", "property": "Bader charges", "method": {"name": "r²SCAN, with Bader's analysis of the density", "program": "our DFT code", "known_error": "In our tests on over 100 crystals, our DFT code's and VASP's mean charges of an element differed by 0.01 e in the median, and by about 0.3 e at most, in perchlorates, where our DFT code's match a calculation with all the electrons."}, "notes": ["A Bader charge is not an oxidation state: in a salt it's usually smaller, and in an alloy it also counts how the atoms share the space.", "Our own script averages the atoms' charges, and gives any maximum of the density on a bond between two like atoms of a non-metal or metalloid to those atoms.", "The values leave out spin–orbit coupling.", "The remaining notes are on the crystal's structure and ground state.", "r²SCAN puts Eu's filled 4f levels too high, which narrows the gap of a compound of divalent Eu or closes it, and its volume can be 5% too small. It also binds trivalent Eu too weakly, by about 0.6 eV for each Eu atom beyond its usual error, in our test against measurement.", "Beside the open 4f shell of trivalent Ce, Eu or Yb, the gap in r²SCAN usually opens at the 4f levels, and was 4 to 8 times too narrow in our tests on five oxides.", "r²SCAN can choose the wrong magnetic order, or give one to a crystal that really has none."], "caution": "The crystal's structure or ground state is in some doubt; see the notes after the results.", "structure": {"cell": {"a": 6.38, "b": 10.285, "c": 10.259}, "sites": [["Eu", "2a", 0, 0, 0], ["Eu", "4k", 0.25, 0.25, 0.2488], ["Bi", "2c", 0.5, 0, 0.5], ["V", "2b", 0, 0.5, 0], ["V", "2d", 0, 0, 0.5], ["V", "4k", 0.25, 0.25, 0.7519], ["O", "8l", 0.0788, 0.3396, 0.6606], ["O", "8l", 0.0783, 0.1598, 0.8422], ["O", "8l", 0.17, 0.0909, 0.4085], ["O", "8l", 0.171, 0.4093, 0.0904]], "relaxed_in": "r²SCAN", "starting_structure": "a guess, made by putting other elements into another crystal's structure, and relaxing or resizing it with learned potentials"}, "values": {"mean_charges_e": {"Eu": 2.21, "Bi": 2.16, "V": 2.26, "O": -1.11}, "mean_basin_volumes_Å3": {"Eu": 14.5, "Bi": 16.0, "V": 7.5, "O": 15.4}}, "ground_state": {"method": "r²SCAN", "program": "our DFT code", "energy_above_hull_meV_per_atom": 0, "magnetic_order": "ferromagnetic", "kind_of_order_is_decided_in_this_method": false}, "notes_on_the_results": {"notes": ["The remaining notes are on the crystal's structure and ground state.", "Its Eu has a moment of about 6 μB, which marks it as trivalent, or nearly so. The real trivalent ion has no moment in its ground state, since its orbital moment, which is left out here, cancels its spin. r²SCAN also puts its one empty majority-spin 4f level at or just above the Fermi level, which closes any real gap or makes it far too narrow.", "The magnetic order is undecided, since the lowest states are too close to rank with confidence.", "The gap depends on the order: in r²SCAN and on the same k-points, another state, with opposed spins and no net moment, has a gap that is 0.06 eV wider."]}, "run_times": {"this_property": ["Our DFT code, r²SCAN single point with Bader charges (24 atoms, 108 k-points, spin-polarised): 65 s on 16 vCPUs (Intel Xeon)."]}}